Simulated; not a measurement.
{"formula": "Sc4ZrSb5", "space_group": "Immm", "property": "Mössbauer parameters", "of": {"nucleus": "121Sb"}, "method": {"name": "r²SCAN+rVV10", "program": "dft", "known_error": "In our tests its isomer shifts missed 16 measured ones by 0.5 mm/s on average, and its quadrupole couplings missed 83 measured ones of various elements, three of them Sb's, by 10% in the median."}, "notes": ["The parameters are for atoms at rest. Velocities are for the γ ray of 37.13 keV. The coupling is eQVzz, for the ground level's tabulated quadrupole moment Q of −543 mb (Stone, IAEA, INDC(NDS)-0833, 2021). A site's number counts its element's sites in the structure's order.", "The isomer shift is against InSb, from the density at the nucleus by a straight line that is fitted to the measured shifts of 16 sites. In our tests that line put InSb itself at +0.47 mm/s, and not at zero. How well it ranks similar crystals hasn't been tested.", "Spin–orbit coupling is left out, which can move the gradients at and beside Sb. In our tests it moved some heavy elements' by next to nothing, and Bi's in Bi₂Se₃ by over half."], "caution": "Some of these results are doubtful; see the notes after them.", "values": {"sites": {"Sb1": {"isomer_shift_mm_per_s": 1.44, "quadrupole_coupling_mm_per_s": -0.05, "Vzz_1e21_V_per_m2": 0.12, "asymmetry": 0.11, "Vzz_axis": "along a"}, "Sb2": {"isomer_shift_mm_per_s": 1.4, "quadrupole_coupling_mm_per_s": -0.36, "Vzz_1e21_V_per_m2": 0.82, "asymmetry": 0.06, "Vzz_axis": "along a"}, "Sb3": {"isomer_shift_mm_per_s": 1.37, "quadrupole_coupling_mm_per_s": -0.15, "Vzz_1e21_V_per_m2": 0.33, "asymmetry": 0.72, "Vzz_axis": "along c"}}, "mean_isomer_shift_mm_per_s": 1.4}, "structure": {"cell": {"a": 4.13, "b": 5.841, "c": 20.702}, "sites": [["Sc", "4i", 0, 0, 0.2001], ["Sc", "4i", 0, 0, 0.3996], ["Zr", "2a", 0, 0, 0], ["Sb", "2d", 0.5, 0, 0.5], ["Sb", "4j", 0.5, 0, 0.1004], ["Sb", "4j", 0.5, 0, 0.3002]], "relaxed_in": "r²SCAN+rVV10", "starting_structure": "a calculated one from the Alexandria database"}, "ground_state": {"method": "r²SCAN+rVV10", "program": "dft", "energy_above_hull_meV_per_atom": 12, "magnetic_order": "none"}, "notes_on_the_results": {"notes": ["At Sb1, a coarser mesh of k-points changes the quadrupole coupling by 0.01 mm/s.", "At Sb3, a coarser mesh of k-points changes the quadrupole coupling by 0.01 mm/s.", "By Löwdin's projections, Sb1's valence shell holds 1.58 s and 4.01 p electrons, of which the p orbital along the axis of Vzz holds 1.35 electrons, and the two across it 1.33 each on average; Sb2's valence shell holds 1.58 s and 3.99 p electrons, of which the p orbital along the axis of Vzz holds 1.32 electrons, and the two across it 1.33 each on average; Sb3's valence shell holds 1.60 s and 4.08 p electrons, of which the p orbital along the axis of Vzz holds 1.36 electrons, and the two across it 1.36 each on average. These counts move charge from anions to cations, so they compare only between sites with like neighbours, and to about 0.03 electron. In our tests an imbalance of under 0.2 electron followed the gradient poorly. In a few test crystals an s electron was worth about −19 mm/s of shift, and a p electron +1."]}, "run_times": {"this_property": ["r²SCAN+rVV10 single point with electric field gradients, 2 runs (10 atoms): 20 s (768 k-points) and 25 s (1,620 k-points) on 16 vCPUs (AMD EPYC).", "r²SCAN+rVV10 single point (10 atoms, 392 k-points): 15 s on 16 vCPUs (AMD EPYC).", "Together these used 16 vCPU-minutes."]}}